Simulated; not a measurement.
{"formula": "Bi2TeO6", "space_group": "Cmce", "property": "refractive index and optical absorption", "method": {"name": "r²SCAN by independent particles, moved to HSE06's gap, without excitons, local fields, phonons or spin–orbit coupling", "program": "dft", "known_error": "In our tests on 54 crystals with direct gaps over 1.2 eV, it missed the refractive index measured below the gap by 3% on average, while Abbe numbers were about a quarter too high, and absorption near the edge was often only half the measured."}, "notes": ["If p, d or f levels of Bi and Te form a band edge, spin–orbit coupling mixes them, which can brighten a weak or forbidden transition, though not one that parity forbids, and can shrink the spread between polarisations.", "The onsets share the error of HSE06's gap. In our tests on 150 semiconductors to which it gave 1 to 4 eV, HSE06 missed the measured gap by 0.3 eV on average, and was up to about 1 eV too narrow in ionic ones.", "Coordinates of k are in the reciprocal axes of the conventional cell.", "The remaining notes are on the crystal's structure and ground state.", "A real form can lie above another if it is made at high pressure or temperature. DFT can also misrank two forms, as r²SCAN puts rutile above anatase, and hcp Co above bcc."], "values": {"refractive_index_at_long_wavelengths": 2.25, "electronic_permittivity": 5.08, "refractive_index_at_589_nm": 2.33, "refractive_index_at_589_nm_by_polarisation": {"along a": 2.31, "along b": 2.3, "along c": 2.37}, "birefringence_at_long_wavelengths": 0.063, "birefringence_at_589_nm": 0.076, "abbe_number": 22, "onset_of_direct_absorption_at_1_per_μm_eV": 3.53, "onset_above_band_gap_eV": 0.69, "onset_of_direct_absorption_at_10_per_μm_eV": 4.12, "direct_absorption_at_589_nm_per_μm": 0, "efficiency_of_an_ideal_solar_cell_0.5_μm_thick_by_direct_absorption_percent": 1.2}, "structure": {"cell": {"a": 5.387, "b": 16.665, "c": 5.386}, "sites": [["Bi", "8f", 0, 0.1729, 0.4869], ["Te", "4a", 0, 0, 0], ["O", "8e", 0.25, 0.2483, 0.25], ["O", "8e", 0.25, 0.4721, 0.25], ["O", "8f", 0, 0.1094, 0.0778]], "relaxed_in": "r²SCAN", "starting_structure": "a calculated one from the Materials Project"}, "ground_state": {"method": "r²SCAN", "program": "dft", "energy_above_hull_meV_per_atom": 8, "magnetic_order": "none"}, "notes_on_the_results": {"notes": ["Every transition is moved up by 0.80 eV, which makes the least direct gap 2.86 eV, as in HSE06. The band gap in HSE06 is 2.84 eV, and without phonons nothing is absorbed between the two.", "The transition across r²SCAN's least direct gap, at the zone-boundary point k = (0, 1, 0), is forbidden or nearly so: its Kane energy 2|p|²/m is under 0.01 eV. The first transition at that point whose mean Kane energy is 1 eV or more lies 1.65 eV higher.", "Direct absorption that is under 1 per μm, but can still matter in a thick piece, begins at the least direct gap of 2.86 eV.", "Some polarisation reaches 1 per μm at 3.46 eV, and at 3.58 eV all of them do, a spread of 0.12 eV. By axis, it is first reached at 3.56 eV along a, 3.58 eV along b and 3.46 eV along c.", "Up to 10 eV, the mean ε₂, smoothed, has peaks of 6.7 at 6.4 eV and 8.0 at 8.4 eV.", "Sunlight (AM1.5G) offers 2.8 mA/cm² above the band gap of 2.84 eV, of which a film 500 nm thick on a mirror, with no reflection at its front, absorbs 0.5. With only the radiative loss of a perfect absorber with that gap, a film's efficiency would be 1.2%.", "The remaining notes are on the crystal's structure and ground state.", "The crystal lies 8 meV per atom above another structure of this formula, one from our own calculations in space group P2_1/c.", "Without spin–orbit coupling, a wide gap in r²SCAN of an oxide of Bi is typically within about 10% of the measured edge of absorption."]}, "run_times": {"this_property": ["HSE06 single point with band energies (18 atoms, 36 k-points, bands at 1 k-point): 48 s on 16 vCPUs (AMD EPYC).", "r²SCAN single point with independent-particle optics, 2 runs (18 atoms, 64 k-points): 14 s (1 k-point for the optics, 26 empty bands) and 3.5 min (53 empty bands) on 4 vCPUs (AMD EPYC).", "Together these used 28 vCPU-minutes."]}}